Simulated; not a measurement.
{"material": "amorphous SiO₂/largely crystalline HfO₂ with an oxide layer of 50% Ca and 50% Ga", "family": "dipole layers between amorphous silica and largely crystalline hafnia", "design": {"dopant": "Ca", "codopant": "Ga", "share": 50}, "added_cations_1e14_per_cm2": {"Ca": 3.63, "Ga": 3.63}, "method": "Learned potentials made this structure. NEP89 quenched the two films, and PET-MAD relaxed them, and then, with every mass set to 25 u, melted the middle of the stack at 5000 K, held it at 3200 K for 4.5 ps, cooled it to 1400 K in 9 ps and then to 100 K, and relaxed it. r²SCAN at 500 eV (PAW, Γ point, dipole correction) then relaxed it for up to 12 steps, towards 0.12 eV/Å. Atoms tagged 0 stayed where the potentials put them, and those tagged 2 moved as one body. The undoped stacks' and crystalline oxides' values were calculated beforehand in the DFT code, with the same PAW files. A threshold shift is the vacuum step of a blank, which is the same stack with a layer of HfO₂, less this stack's.", "check_against_measurements": "This method missed its check: for six elements, differences between mean shifts were 0.32 V off, where 0.25 was allowed and predicting no change gives 0.44. That supports a large change's direction, and not its size. The other quantities are unchecked. No measured shift was compared for Ca. No measured shift was compared for Ga.", "limits": "There is no silicon channel, gate metal or fixed charge, and the layer was put at the interface by hand. The potentials have no explicit long-range electrostatics. PET-MAD's energies favour large dipoles more than r²SCAN's do, so it probably exaggerates differences between layers. The slab's free faces can set its gap. The melt's height is fixed by an assumed volume for each oxide, which the added thickness mostly repeats.", "note": "This is one small glass. Its step scatters from glass to glass by 0.6 to 1.2 V, depending on the layer, so only the mean of many is a prediction. A state's shares are as the DFT code divides it among the atoms, and another division would give other shares.", "zero_of_the_shifts": "The blank only adds HfO₂ to HfO₂, which should shift nothing, yet its vacuum step lies 0.26 ± 0.05 V from that of the stack with no layer, for an unknown cause. So the zero of these shifts is unsure by about that much, and those from the blank were mostly more negative than the measured ones.", "threshold_shift_of_all_cells_V": {"mean": -0.454, "standard_error": 0.081, "cells": 127, "mean_from_the_stack_with_no_layer": -0.193}, "r2SCAN": {"vacuum_step_hafnia_less_silica_eV": -1.386, "slab_gap_eV": 4.066, "highest_filled_state_shares": {"Si": 0.0, "O": 0.95, "Hf": 0.03, "Ca": 0.01, "Ga": 0.01}, "lowest_empty_state_shares": {"Si": 0.0, "O": 0.49, "Hf": 0.49, "Ca": 0.01, "Ga": 0.02}, "threshold_shift_V": -0.409, "largest_force_left_eV_per_angstrom": 0.074, "dopants": {"Ca": {"effective_coordination_number": 4.71, "oxygen_bond_angstrom": 2.363, "share_of_its_oxygens_on_Si": 0.35, "share_of_its_oxygens_on_Hf": 0.59}, "Ga": {"effective_coordination_number": 3.89, "oxygen_bond_angstrom": 1.854, "share_of_its_oxygens_on_Si": 0.45, "share_of_its_oxygens_on_Hf": 0.36}}, "Si_O_Si_bridges": 43, "oxygens_on_one_Si": 10, "O_O_bonds": 0}, "structure_from_the_learned_potentials": {"cell_angstrom": [10.5, 10.5, 29.0], "elements": "Si O O Si O O Si O O O O O O O O O O O Si Si O Si O O O O Si Si O O Si O O Si Si O Si O Si Si O O O O Si Si O O O O O O O Si Si O O O Si Si Si O O Si O O O Si O O O Si O O O O Hf O O O O Hf O O O O Hf O O O O O O Hf O Hf O O Hf O O O O Hf Hf Hf Hf Hf O Hf Hf Hf Hf O Hf Hf Hf O Hf O O O O Hf O Hf O O O O O O O O O O Hf O O Hf O Hf O O O Ca Ca O Ga O O O O Ca Ga Ga O O O Ga O Ca", "tags": "001001101000110110010000100110111011001001111000011011011100100101110101111211211112112222121222212212221121211121221122111221112212122211222112111111111111111111", "positions_angstrom": [[9.808, 4.388, 6.262], [6.827, 3.411, 8.056], [9.582, 6.77, 12.364], [0.954, 9.727, 6.71], [6.502, 7.398, 5.714], [4.893, 6.687, 10.145], [2.898, 4.41, 9.242], [2.878, 5.903, 8.618], [8.562, 7.487, 10.071], [0.759, 0.532, 5.724], [5.803, 4.938, 6.266], [9.678, 7.114, 7.718], [5.365, 7.737, 12.623], [4.406, 0.294, 11.569], [9.866, 4.404, 7.877], [3.067, 8.366, 9.451], [1.018, 3.713, 12.99], [4.779, 7.23, 7.551], [6.358, 0.833, 6.698], [8.607, 0.6, 11.429], [8.28, 4.0, 5.868], [10.03, 7.358, 6.155], [0.396, 3.266, 5.77], [7.738, 0.859, 7.597], [6.337, 4.218, 10.554], [0.888, 8.255, 6.029], [6.811, 3.658, 6.46], [9.915, 6.858, 10.813], [2.078, 9.742, 11.381], [4.859, 0.7, 7.414], [0.149, 4.146, 9.239], [2.91, 7.124, 11.798], [5.513, 2.491, 12.334], [3.263, 0.778, 7.848], [5.82, 3.308, 9.311], [2.558, 4.225, 10.845], [3.914, 7.117, 8.894], [10.159, 9.804, 7.732], [5.716, 1.195, 11.36], [6.037, 6.415, 6.909], [4.265, 3.652, 8.875], [1.227, 8.582, 13.893], [5.852, 1.775, 9.852], [1.584, 3.855, 8.544], [4.535, 6.711, 11.746], [0.844, 1.93, 6.575], [7.196, 6.24, 8.068], [6.655, 10.052, 5.717], [10.175, 5.834, 5.588], [2.147, 1.754, 11.763], [10.312, 5.463, 10.116], [2.39, 1.992, 7.138], [0.677, 7.814, 10.502], [2.919, 0.559, 11.004], [7.415, 8.677, 6.111], [6.995, 0.221, 11.621], [0.198, 3.042, 10.461], [3.059, 0.92, 9.441], [9.21, 0.554, 8.244], [8.287, 7.394, 8.486], [1.449, 3.198, 11.517], [6.299, 2.237, 5.853], [8.869, 8.301, 5.467], [2.176, 8.234, 10.823], [10.222, 1.77, 7.774], [7.157, 4.237, 13.198], [8.806, 1.924, 12.321], [5.96, 4.069, 12.148], [7.6, 8.695, 7.753], [8.982, 0.644, 9.843], [2.43, 9.941, 7.378], [6.557, 1.755, 16.487], [5.54, 2.779, 19.253], [9.393, 9.8, 11.994], [6.128, 5.536, 19.861], [6.31, 9.086, 23.522], [5.781, 4.359, 18.116], [9.838, 5.329, 19.911], [2.812, 9.089, 23.524], [2.519, 1.242, 18.435], [7.131, 7.04, 14.688], [1.626, 8.277, 15.842], [1.193, 4.906, 17.966], [4.557, 6.683, 21.52], [7.978, 6.021, 17.354], [10.414, 0.823, 14.488], [4.555, 2.686, 23.096], [9.809, 6.647, 23.481], [1.059, 9.408, 21.711], [2.809, 3.834, 23.533], [1.662, 7.525, 17.807], [6.306, 1.393, 23.467], [4.898, 6.396, 17.708], [2.809, 0.023, 21.99], [1.051, 1.438, 21.511], [6.311, 0.024, 21.994], [4.555, 1.433, 21.51], [3.67, 8.878, 15.925], [9.81, 0.028, 21.997], [9.81, 9.091, 23.528], [9.681, 0.026, 19.811], [4.56, 9.406, 21.705], [8.059, 1.437, 21.514], [4.561, 7.94, 23.1], [2.938, 5.936, 17.392], [7.292, 2.083, 19.573], [1.056, 2.686, 23.101], [2.011, 3.009, 17.57], [6.304, 3.834, 23.523], [0.798, 6.601, 19.368], [8.07, 6.21, 19.344], [8.056, 9.461, 18.811], [8.062, 7.94, 23.101], [6.812, 7.93, 19.46], [6.307, 5.274, 22.0], [2.808, 5.275, 22.006], [4.864, 7.371, 19.525], [2.882, 6.192, 19.654], [1.06, 7.942, 23.106], [9.807, 1.395, 23.471], [1.65, 10.028, 16.9], [6.445, 3.376, 16.472], [9.558, 10.188, 17.205], [9.809, 5.277, 22.007], [8.062, 6.686, 21.519], [0.488, 0.468, 18.346], [7.824, 3.934, 18.855], [6.684, 0.114, 19.843], [8.06, 4.16, 21.714], [8.063, 9.408, 21.708], [7.381, 8.944, 17.026], [2.809, 6.647, 23.477], [7.517, 1.421, 15.127], [2.805, 1.392, 23.462], [1.058, 4.161, 21.719], [6.312, 6.644, 23.471], [8.388, 7.553, 16.009], [4.087, 9.054, 18.852], [4.554, 4.157, 21.708], [8.057, 2.688, 23.101], [9.806, 3.837, 23.533], [3.706, 10.258, 17.357], [2.672, 6.445, 15.483], [1.055, 6.688, 21.523], [9.504, 7.768, 19.071], [7.637, 8.093, 12.734], [0.673, 6.057, 13.795], [7.593, 1.352, 17.712], [8.918, 0.231, 15.587], [10.356, 7.084, 15.703], [5.172, 0.95, 16.612], [4.798, 5.206, 12.397], [8.837, 9.193, 14.573], [4.943, 7.332, 14.865], [8.166, 2.85, 13.782], [0.551, 2.589, 14.439], [3.76, 4.058, 17.573], [9.49, 3.494, 14.884], [1.839, 2.838, 15.68], [10.373, 9.679, 13.512], [0.084, 2.31, 17.904], [9.214, 4.038, 17.092]]}, "structure_after_r2SCAN": {"cell_angstrom": [10.5, 10.5, 29.0], "elements": "Si O O Si O O Si O O O O O O O O O O O Si Si O Si O O O O Si Si O O Si O O Si Si O Si O Si Si O O O O Si Si O O O O O O O Si Si O O O Si Si Si O O Si O O O Si O O O Si O O O O Hf O O O O Hf O O O O Hf O O O O O O Hf O Hf O O Hf O O O O Hf Hf Hf Hf Hf O Hf Hf Hf Hf O Hf Hf Hf O Hf O O O O Hf O Hf O O O O O O O O O O Hf O O Hf O Hf O O O Ca Ca O Ga O O O O Ca Ga Ga O O O Ga O Ca", "tags": "001001101000110110010000100110111011001001111000011011011100100101110101111211211112112222121222212212221121211121221122111221112212122211222112111111111111111111", "positions_angstrom": [[9.808, 4.388, 6.262], [6.827, 3.411, 8.056], [9.696, 6.84, 12.343], [0.954, 9.727, 6.71], [6.502, 7.398, 5.714], [4.902, 6.674, 10.126], [2.904, 4.413, 9.225], [2.878, 5.903, 8.618], [8.592, 7.493, 10.068], [0.759, 0.532, 5.724], [5.803, 4.938, 6.266], [9.678, 7.114, 7.718], [5.45, 7.78, 12.538], [4.434, 0.34, 11.589], [9.866, 4.404, 7.877], [3.114, 8.394, 9.443], [1.085, 3.812, 12.949], [4.779, 7.23, 7.551], [6.358, 0.833, 6.698], [8.646, 0.686, 11.414], [8.28, 4.0, 5.868], [10.03, 7.358, 6.155], [0.396, 3.266, 5.77], [7.738, 0.859, 7.597], [6.355, 4.242, 10.541], [0.888, 8.255, 6.029], [6.811, 3.658, 6.46], [9.977, 6.88, 10.784], [2.102, 9.778, 11.352], [4.859, 0.7, 7.414], [0.167, 4.157, 9.228], [2.949, 7.163, 11.79], [5.55, 2.542, 12.351], [3.263, 0.778, 7.848], [5.824, 3.322, 9.315], [2.588, 4.257, 10.825], [3.914, 7.117, 8.894], [10.159, 9.804, 7.732], [5.751, 1.24, 11.389], [6.037, 6.415, 6.909], [4.265, 3.652, 8.875], [1.356, 8.698, 13.778], [5.864, 1.796, 9.87], [1.595, 3.854, 8.524], [4.58, 6.733, 11.729], [0.844, 1.93, 6.575], [7.196, 6.24, 8.068], [6.655, 10.052, 5.717], [10.175, 5.834, 5.588], [2.176, 1.791, 11.763], [10.344, 5.478, 10.1], [2.39, 1.992, 7.138], [0.733, 7.832, 10.435], [2.953, 0.597, 11.006], [7.415, 8.677, 6.111], [7.042, 0.279, 11.651], [0.235, 3.057, 10.45], [3.081, 0.939, 9.44], [9.21, 0.554, 8.244], [8.287, 7.394, 8.486], [1.485, 3.236, 11.498], [6.299, 2.237, 5.853], [8.869, 8.301, 5.467], [2.215, 8.27, 10.804], [10.222, 1.77, 7.774], [7.237, 4.31, 13.146], [8.859, 2.025, 12.266], [6.008, 4.112, 12.144], [7.6, 8.695, 7.753], [8.964, 0.699, 9.823], [2.43, 9.941, 7.378], [6.738, 1.938, 16.34], [5.812, 3.063, 19.061], [9.48, 9.897, 11.921], [6.398, 5.782, 19.691], [6.584, 9.352, 23.357], [6.103, 4.625, 17.892], [10.093, 5.571, 19.741], [3.086, 9.355, 23.359], [2.777, 1.432, 18.299], [7.306, 7.182, 14.566], [1.842, 8.462, 15.705], [1.466, 5.103, 17.845], [4.831, 6.95, 21.354], [8.077, 6.204, 17.227], [10.556, 0.938, 14.388], [4.829, 2.952, 22.931], [10.083, 6.913, 23.316], [1.333, 9.674, 21.545], [3.083, 4.1, 23.368], [1.904, 7.722, 17.65], [6.58, 1.659, 23.301], [5.152, 6.646, 17.519], [3.083, 0.289, 21.825], [1.325, 1.704, 21.346], [6.585, 0.29, 21.828], [4.829, 1.699, 21.345], [3.859, 9.074, 15.76], [10.084, 0.294, 21.831], [10.084, 9.357, 23.363], [9.933, 0.256, 19.67], [4.834, 9.672, 21.54], [8.333, 1.703, 21.349], [4.835, 8.206, 22.935], [3.199, 6.14, 17.251], [7.543, 2.337, 19.403], [1.33, 2.952, 22.936], [2.309, 3.208, 17.452], [6.578, 4.1, 23.358], [1.068, 6.818, 19.212], [8.327, 6.477, 19.203], [8.304, 9.719, 18.65], [8.336, 8.206, 22.936], [7.061, 8.186, 19.287], [6.581, 5.54, 21.834], [3.082, 5.541, 21.841], [5.127, 7.597, 19.358], [3.16, 6.412, 19.492], [1.334, 8.208, 22.94], [10.081, 1.661, 23.306], [1.861, 10.214, 16.763], [6.629, 3.551, 16.273], [9.788, 10.443, 17.096], [10.083, 5.543, 21.842], [8.336, 6.952, 21.353], [0.737, 0.696, 18.211], [8.111, 4.141, 18.66], [6.948, 0.365, 19.699], [8.334, 4.426, 21.548], [8.337, 9.675, 21.543], [7.647, 9.183, 16.84], [3.083, 6.913, 23.312], [7.652, 1.524, 14.983], [3.079, 1.658, 23.296], [1.332, 4.427, 21.553], [6.586, 6.91, 23.306], [8.58, 7.698, 15.868], [4.3, 9.257, 18.694], [4.828, 4.423, 21.543], [8.331, 2.954, 22.935], [10.08, 4.103, 23.368], [3.907, 10.448, 17.198], [2.88, 6.633, 15.341], [1.329, 6.954, 21.358], [9.752, 7.998, 18.869], [7.746, 8.177, 12.613], [0.905, 6.207, 13.7], [7.779, 1.538, 17.556], [9.036, 0.34, 15.493], [10.543, 7.174, 15.623], [5.347, 1.146, 16.462], [4.838, 5.241, 12.393], [9.024, 9.306, 14.472], [5.136, 7.494, 14.8], [8.292, 2.968, 13.749], [0.686, 2.689, 14.405], [4.037, 4.286, 17.392], [9.622, 3.581, 14.864], [2.03, 2.988, 15.579], [10.517, 9.814, 13.4], [0.372, 2.554, 17.829], [9.635, 4.348, 17.019]]}, "run_times": ["melt and quench of 2 cells with the learned potential PET-MAD, 64 runs (162 atoms): 1,924 to 5,153 s each on 4 vCPUs (AMD EPYC, Intel Xeon).", "r²SCAN relaxation, 127 runs (162 atoms): 104 to 951 s each on 16 vCPUs (AMD EPYC, Intel Xeon).", "HSE06 single point, 4 runs (162 atoms): 453 to 1,264 s each on 16 vCPUs (AMD EPYC, Intel Xeon)."]}